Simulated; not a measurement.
{"material": "amorphous Hf₅₄Zr₄₆ oxide", "family": "amorphous high-κ oxides", "design": {"base": "Hf", "second": "Zr", "second_percent": 46, "third": null, "third_percent": 0, "fourth": null, "fourth_percent": 0, "nitrogen": 0}, "nominal_atomic_percent": {"Hf": 18.0, "O": 66.67, "Zr": 15.33}, "method": "One cell of this glass, which learned potentials quenched from the melt and DFT then relaxed. One cell's values scatter about the glass's. Springs kept the hot anions from pairing. So fast a quench leaves more disorder than a real glass has, and the composition may really crystallise or unmix. VASP then calculated the cells in r²SCAN+rVV10 at one k-point, without spin. A cell counts as relaxed if no force is over 0.15 eV/Å. A learned potential proposes how the ions follow a strain or a field, and directions in which it slides are pinned. That can leave one cell's modulus a fifth too high. The moduli are Voigt's averages, an upper bound. Neighbours are counted within 1.32 times the cation's usual distance to its three nearest anions, and their means are over the cations. The mean bond length averages each kind of bond's median. The formation energy is from the elements' crystals and molecules, whose runs had their own cutoff and k-meshes, with no correction. The electrons' responses are plain r²SCAN's. The spectrum is of independent electrons on a finer mesh, with the empty bands raised by HSE06's shift. Tauc's line is fitted where α is 30,000 to 200,000 per cm, and no gap is given where it ends well below the cells' lowest transitions. The index is at 633 nm, from ε∞ in a finite field, with that spectrum's dispersion.", "check_against_measurements": {"summary": "Against measurements on dense films and bulk glasses of oxides and oxynitrides, this method's mean error, and its root-mean-square error in a change, were: density 1% low and 5% (45 cases); Young's modulus 18% low and 21% (29 cases); index 1% high and 3% (34 cases); dielectric constant κ 3% low and 37% (76 cases); Tauc gap 13% low and 23% (31 cases, and 1 with no value). Over amorphous materials of all sorts, they were 1% high and 2% for 50 bond lengths, and 1% high and 13% for 53 coordination numbers. No formation energy or thermal conductivity was compared.", "properties": {"density": {"bar": "met", "least_change_taken_as_resolved": "12%"}, "Young's modulus": {"bar": "missed, with an error in a change of 21% (23% among films), against a bar of 11% and 64% for predicting no change", "least_change_taken_as_resolved": "26%"}, "refractive index": {"bar": "missed, with an error in a change of 4.1% among films, against a bar of 3.5% and 19% for predicting no change", "least_change_taken_as_resolved": "7%"}, "dielectric constant κ": {"bar": "missed, with an error in a change of 37% (45% among films), against a bar of 15% and 90% for predicting no change", "least_change_taken_as_resolved": "57%"}, "Tauc gap": {"bar": "missed, with an error in a change of 23%, against a bar of 9% and 39% for predicting no change", "least_change_taken_as_resolved": "26%"}, "mean bond length": {"bar": "missed, with an error in a change of 2.7% among films, against a bar of 2% and 22% for predicting no change", "least_change_taken_as_resolved": "4%"}, "mean coordination number": {"bar": "missed, with an error in a change of 13% (15% among films), against a bar of 10% and 69% for predicting no change", "least_change_taken_as_resolved": "17%"}}}, "known_limit": "In the comparison with measurements, five of nine films with much La or Zr had a calculated κ of 1.6 to 1.8 times the measured one, though two of LaLuO₃ had a third too little. So a rise in κ that comes from adding either may not be real.", "atoms_in_the_cell": {"Hf": 18, "O": 66, "Zr": 15}, "density_g_per_cm3": 7.642, "youngs_modulus_gpa": 143.239, "mean_coordination": 6.424, "mean_bond_length_angstrom": 2.125, "formation_energy_ev_per_atom": -3.689, "static_dielectric_constant": 20.57, "refractive_index": 2.135, "tauc_gap_ev": 5.146, "bulk_modulus_gpa": 115.062, "shear_modulus_gpa": 55.411, "electronic_dielectric_constant": 4.412, "hse06_gap_between_levels_at_gamma_ev": 5.045, "failures": [], "structure_from_the_learned_potential": {"cubic_cell_side_angstrom": 10.729, "positions_angstrom": {"Hf": [[2.284, 10.646, 2.301], [6.375, 4.084, 8.711], [4.13, 7.241, 8.137], [2.828, 7.836, 3.893], [4.047, 5.171, 0.104], [9.093, 9.5, 4.611], [2.018, 3.191, 1.772], [7.23, 7.231, 8.825], [0.179, 8.855, 0.177], [8.654, 4.393, 0.446], [4.543, 2.273, 3.303], [5.399, 5.344, 2.887], [9.272, 5.253, 6.703], [9.463, 10.187, 8.258], [6.22, 7.517, 5.622], [5.554, 9.845, 3.36], [8.032, 7.057, 2.309], [7.792, 1.883, 3.144]], "O": [[2.081, 3.805, 8.554], [0.411, 6.976, 10.534], [9.556, 5.783, 1.793], [6.216, 2.042, 7.808], [2.364, 9.664, 0.208], [5.428, 5.978, 9.101], [10.305, 4.323, 9.82], [5.39, 3.867, 4.314], [3.751, 0.474, 3.865], [3.749, 9.029, 2.385], [0.396, 9.987, 1.821], [7.067, 5.362, 1.536], [9.575, 1.439, 8.291], [5.949, 8.434, 7.521], [6.769, 6.498, 3.935], [4.073, 4.115, 1.861], [7.174, 9.209, 4.827], [4.256, 0.936, 9.522], [3.435, 1.608, 1.575], [7.647, 4.079, 7.142], [3.215, 6.873, 10.035], [9.027, 8.28, 0.958], [6.176, 0.94, 3.958], [4.222, 9.068, 9.11], [4.677, 8.627, 4.721], [2.75, 3.138, 3.793], [3.512, 2.379, 6.027], [1.627, 7.239, 2.43], [0.68, 2.077, 0.128], [9.413, 7.747, 3.706], [4.098, 0.294, 7.165], [9.206, 0.362, 3.491], [7.759, 6.743, 6.821], [7.33, 3.057, 10.25], [4.671, 6.43, 6.356], [7.913, 0.674, 1.414], [10.205, 3.45, 6.965], [9.951, 5.143, 4.886], [3.819, 6.018, 3.991], [7.793, 0.048, 7.037], [10.039, 9.323, 6.411], [1.003, 1.557, 2.613], [0.595, 9.313, 8.841], [1.809, 4.59, 5.796], [6.839, 0.245, 9.714], [8.483, 2.461, 4.944], [6.265, 8.158, 10.423], [4.772, 3.42, 9.954], [8.424, 8.751, 9.109], [2.315, 9.374, 6.923], [0.919, 1.433, 5.515], [1.854, 1.266, 8.199], [9.099, 2.905, 1.825], [7.9, 5.48, 9.479], [1.208, 7.222, 5.024], [2.241, 6.738, 7.768], [4.693, 6.645, 1.393], [9.667, 10.512, 10.429], [0.739, 4.271, 2.957], [4.65, 4.149, 7.433], [5.429, 10.411, 1.115], [1.867, 9.72, 4.159], [10.477, 6.433, 7.77], [6.865, 8.73, 2.264], [6.135, 2.548, 1.992], [2.127, 4.657, 0.285]], "Zr": [[3.776, 4.489, 5.584], [10.099, 1.046, 1.361], [7.574, 9.655, 0.425], [5.878, 10.626, 7.995], [1.19, 5.706, 9.357], [0.18, 6.177, 3.276], [8.216, 2.139, 6.853], [5.742, 1.609, 0.173], [2.574, 0.402, 5.625], [0.875, 7.935, 6.827], [2.594, 10.265, 8.879], [0.429, 2.68, 8.87], [4.336, 8.485, 0.464], [0.682, 3.326, 4.893], [3.734, 2.429, 8.053]]}}, "structure_relaxed_by_dft": {"cubic_cell_side_angstrom": 10.699, "positions_angstrom": {"Hf": [[2.274, 10.614, 2.308], [6.353, 4.066, 8.679], [4.102, 7.244, 8.094], [2.829, 7.804, 3.878], [4.024, 5.162, 0.091], [9.077, 9.488, 4.596], [2.015, 3.192, 1.759], [7.2, 7.213, 8.793], [0.189, 8.825, 0.196], [8.628, 4.385, 0.433], [4.511, 2.266, 3.339], [5.396, 5.304, 2.864], [9.235, 5.237, 6.68], [9.448, 10.153, 8.241], [6.207, 7.501, 5.595], [5.541, 9.833, 3.361], [8.001, 7.041, 2.288], [7.774, 1.91, 3.136]], "O": [[2.091, 3.785, 8.535], [0.411, 6.95, 10.503], [9.515, 5.761, 1.777], [6.191, 2.033, 7.792], [2.349, 9.641, 0.227], [5.41, 5.967, 9.048], [10.267, 4.293, 9.781], [5.377, 3.866, 4.319], [3.75, 0.45, 3.867], [3.742, 9.007, 2.39], [0.383, 9.954, 1.846], [7.027, 5.356, 1.495], [9.542, 1.432, 8.285], [5.928, 8.409, 7.493], [6.744, 6.475, 3.911], [4.046, 4.099, 1.846], [7.154, 9.19, 4.806], [4.21, 0.942, 9.512], [3.443, 1.596, 1.587], [7.616, 4.06, 7.109], [3.212, 6.867, 9.988], [9.004, 8.26, 0.955], [6.174, 0.954, 3.963], [4.238, 9.058, 9.107], [4.658, 8.605, 4.715], [2.725, 3.134, 3.783], [3.545, 2.349, 5.981], [1.614, 7.248, 2.402], [0.7, 2.063, 0.126], [9.376, 7.738, 3.693], [4.098, 0.285, 7.153], [9.18, 0.382, 3.482], [7.738, 6.722, 6.789], [7.291, 3.045, 10.232], [4.646, 6.419, 6.321], [7.881, 0.685, 1.429], [10.172, 3.43, 6.945], [9.912, 5.132, 4.862], [3.804, 5.991, 3.961], [7.788, 0.05, 7.003], [10.021, 9.293, 6.389], [1.003, 1.558, 2.614], [0.597, 9.274, 8.82], [1.788, 4.549, 5.795], [6.804, 0.255, 9.697], [8.532, 2.491, 4.915], [6.26, 8.119, 10.409], [4.753, 3.413, 9.932], [8.393, 8.735, 9.084], [2.366, 9.288, 6.934], [0.916, 1.413, 5.498], [1.845, 1.24, 8.126], [9.081, 2.911, 1.809], [7.886, 5.459, 9.429], [1.224, 7.18, 5.009], [2.229, 6.676, 7.733], [4.665, 6.624, 1.39], [9.642, 10.479, 10.407], [0.736, 4.272, 2.93], [4.641, 4.143, 7.409], [5.41, 10.384, 1.128], [1.853, 9.684, 4.165], [10.437, 6.414, 7.746], [6.839, 8.712, 2.257], [6.106, 2.577, 2.015], [2.108, 4.655, 0.286]], "Zr": [[3.754, 4.502, 5.569], [10.073, 1.041, 1.369], [7.552, 9.642, 0.424], [5.872, 10.598, 7.974], [1.175, 5.681, 9.321], [0.173, 6.173, 3.261], [8.213, 2.131, 6.82], [5.696, 1.621, 0.204], [2.569, 0.379, 5.631], [0.875, 7.902, 6.814], [2.599, 10.242, 8.885], [0.44, 2.658, 8.833], [4.34, 8.459, 0.476], [0.647, 3.304, 4.864], [3.732, 2.415, 8.014]]}}, "run_times": ["melt and quench on the learned potential PET-MAD-S 1.6, 6 runs (99 to 102 atoms): 3,356 to 9,513 s each on 4 vCPUs (AMD EPYC, Intel Xeon).", "r²SCAN+rVV10 relaxation in VASP, 6 runs (99 to 102 atoms): 248 to 521 s each on 16 vCPUs (AMD EPYC, Intel Xeon).", "r²SCAN response to a field in VASP, 4 runs (99 to 102 atoms): 916 to 1,454 s each on 16 vCPUs (Intel Xeon).", "r²SCAN+rVV10 force constants in VASP, 4 runs (99 to 102 atoms): 518 to 755 s each on 16 vCPUs (AMD EPYC, Intel Xeon).", "r²SCAN+rVV10 elastic constants in VASP, 6 runs (99 to 102 atoms): 840 to 8,031 s each on 16 vCPUs (AMD EPYC, Intel Xeon).", "HSE06 levels in VASP, 4 runs (99 to 102 atoms): 173 to 341 s each on 16 vCPUs (AMD EPYC, Intel Xeon).", "r²SCAN optical spectrum in VASP, 4 runs (99 to 102 atoms): 589 to 1,135 s each on 16 vCPUs (AMD EPYC, Intel Xeon)."]}